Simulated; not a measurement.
{"material": "amorphous SiO₂/largely crystalline HfO₂ with an oxide layer of 50% Mo and 50% Pr", "family": "dipole layers between amorphous silica and largely crystalline hafnia", "design": {"dopant": "Pr", "codopant": "Mo", "share": 50}, "added_cations_1e14_per_cm2": {"Mo": 3.63, "Pr": 3.63}, "method": "Learned potentials made this structure. NEP89 quenched the two films, and PET-MAD relaxed them, and then, with every mass set to 25 u, melted the middle of the stack at 5000 K, held it at 3200 K for 4.5 ps, cooled it to 1400 K in 9 ps and then to 100 K, and relaxed it. r²SCAN in our DFT code at 500 eV (PAW, Γ point, dipole correction) then relaxed it for up to 12 steps, towards 0.12 eV/Å. Atoms tagged 0 stayed where the potentials put them, and those tagged 2 moved as one body. The undoped stacks' and crystalline oxides' values were calculated beforehand in our DFT code, with the same PAW files. A threshold shift is the vacuum step of a blank, which is the same stack with a layer of HfO₂, less this stack's. The learned potential is poor for open 4f shells, so it melted La in place of Pr, and only the DFT relaxation tells the two apart. There Pr is trivalent, with its 4f electrons held in the core, so their levels are left out of the gap.", "check_against_measurements": "This method missed its check: for six elements, differences between mean shifts were 0.32 V off, where 0.25 was allowed and predicting no change gives 0.44. That supports a large change's direction, and not its size. The other quantities are unchecked. No measured shift was compared for Mo. No measured shift was compared for Pr.", "limits": "There is no silicon channel, gate metal or fixed charge, and the layer was put at the interface by hand. The potentials have no explicit long-range electrostatics. PET-MAD's energies favour large dipoles more than r²SCAN's do, so it probably exaggerates differences between layers. The slab's free faces can set its gap. The melt's height is fixed by an assumed volume for each oxide, which the added thickness mostly repeats.", "note": "This is one small glass. Its step scatters from glass to glass by 0.6 to 1.2 V, depending on the layer, so only the mean of many is a prediction. A state's shares are as our DFT code divides it among the atoms, and another division would give other shares.", "caution": "Some of these results are doubtful; see the notes after them.", "zero_of_the_shifts": "The blank only adds HfO₂ to HfO₂, which should shift nothing, yet its vacuum step lies 0.26 ± 0.05 V from that of the stack with no layer, for an unknown cause. So the zero of these shifts is unsure by about that much, and those from the blank were mostly more negative than the measured ones.", "threshold_shift_of_all_cells_V": {"mean": -0.447, "standard_error": 0.077, "cells": 127, "mean_from_the_stack_with_no_layer": -0.185}, "r2SCAN": {"vacuum_step_hafnia_less_silica_eV": -2.666, "slab_gap_eV": 1.887, "highest_filled_state_shares": {"Si": 0.04, "O": 0.95, "Hf": 0.0, "Mo": 0.0, "Pr": 0.01}, "lowest_empty_state_shares": {"Si": 0.0, "O": 0.37, "Hf": 0.04, "Mo": 0.57, "Pr": 0.01}, "threshold_shift_V": 0.733, "largest_force_left_eV_per_angstrom": 0.107, "dopants": {"Mo": {"effective_coordination_number": 4.01, "oxygen_bond_angstrom": 1.797, "share_of_its_oxygens_on_Si": 0.06, "share_of_its_oxygens_on_Hf": 0.59}, "Pr": {"effective_coordination_number": 4.67, "oxygen_bond_angstrom": 2.373, "share_of_its_oxygens_on_Si": 0.58, "share_of_its_oxygens_on_Hf": 0.21}}, "Si_O_Si_bridges": 41, "oxygens_on_one_Si": 14, "O_O_bonds": 0}, "structure_from_the_learned_potentials": {"cell_angstrom": [10.5, 10.5, 30.0], "elements": "Si O O O O Si Si O O O Si O Si O O Si Si O Si Si O O O O O O O Si O O Si O O O O O O O Si O Si Si O O Si O Si O O O O Si O O O O Si O O O Si O O Si O O Si O O Si Si Si O Hf Hf O O O O O O O O Hf O Hf O O O O O Hf O Hf O Hf O O O O O Hf Hf O O Hf Hf O O O O O Hf Hf O O O O Hf Hf O O O O Hf Hf O O O O Hf Hf O O Hf Hf O Hf Hf O O O Hf O O O O O O O Mo O O O O O O Mo Mo Pr Pr O Pr O O O Mo O Pr O", "tags": "00000101101101110010101010110010110000110110010101101101111000011010010022122212111111222121212112212111221211122211112212211211122222211221221111111111111111111111111111", "positions_angstrom": [[2.89, 8.423, 5.699], [7.888, 6.806, 6.047], [8.286, 2.009, 7.025], [9.665, 8.575, 5.551], [4.387, 8.602, 5.123], [7.959, 4.774, 19.423], [6.776, 9.222, 8.58], [4.176, 3.198, 9.826], [9.473, 6.594, 13.187], [8.072, 8.752, 7.716], [8.517, 5.502, 16.674], [0.24, 5.876, 10.199], [1.938, 3.24, 6.766], [7.124, 10.344, 9.663], [5.767, 5.734, 10.679], [9.4, 5.059, 9.735], [1.843, 8.073, 8.24], [3.144, 2.26, 6.286], [6.145, 7.278, 10.792], [1.388, 6.0, 6.241], [6.293, 2.079, 10.456], [4.971, 0.527, 5.534], [9.73, 5.35, 15.616], [1.742, 9.541, 5.342], [8.422, 5.286, 11.022], [8.966, 5.626, 8.235], [7.563, 7.641, 11.592], [8.147, 6.246, 12.324], [0.643, 9.047, 7.699], [0.4, 2.81, 6.462], [10.448, 2.015, 10.016], [2.182, 4.626, 6.003], [2.101, 6.802, 11.868], [6.879, 5.842, 13.299], [7.006, 9.18, 5.288], [5.868, 2.868, 5.978], [1.496, 6.551, 7.772], [10.315, 5.756, 5.943], [1.794, 8.335, 11.314], [6.165, 7.959, 9.368], [8.16, 8.385, 6.122], [6.414, 0.554, 10.984], [7.229, 0.351, 12.31], [10.125, 0.452, 6.071], [8.85, 5.644, 6.612], [1.564, 2.228, 10.424], [0.329, 9.528, 6.161], [2.258, 8.276, 9.755], [4.987, 1.571, 8.037], [9.767, 3.488, 9.687], [0.286, 8.735, 11.439], [9.874, 1.693, 7.043], [9.817, 1.231, 11.232], [4.93, 10.404, 11.216], [2.157, 7.042, 5.263], [2.79, 5.816, 17.624], [4.405, 9.316, 12.307], [2.539, 4.698, 10.679], [4.944, 7.817, 11.798], [5.635, 9.435, 7.453], [4.702, 1.822, 6.445], [6.578, 3.609, 8.339], [3.113, 8.473, 7.316], [1.274, 5.496, 11.368], [8.388, 3.505, 13.671], [1.97, 3.516, 8.351], [2.567, 3.325, 9.809], [10.328, 1.296, 8.528], [8.047, 4.34, 6.148], [5.542, 2.635, 9.153], [7.188, 3.207, 6.87], [5.518, 9.542, 5.84], [3.465, 2.143, 23.049], [10.464, 0.673, 24.442], [1.593, 7.222, 18.6], [6.96, 2.142, 23.053], [5.21, 4.63, 24.819], [5.216, 7.071, 24.87], [4.851, 3.236, 21.161], [5.216, 9.88, 24.815], [0.217, 9.013, 18.891], [2.255, 4.588, 15.488], [9.968, 1.231, 20.147], [3.37, 4.663, 20.82], [1.586, 3.482, 21.261], [0.156, 9.954, 20.693], [10.462, 4.67, 22.862], [10.459, 7.394, 23.056], [10.47, 9.922, 22.858], [6.93, 1.272, 18.783], [1.717, 9.877, 24.813], [5.782, 7.448, 19.762], [3.462, 4.671, 22.863], [3.442, 9.803, 20.691], [10.463, 2.145, 23.056], [2.851, 3.777, 17.308], [1.745, 8.747, 21.266], [3.463, 7.392, 23.059], [8.711, 4.63, 24.817], [8.694, 4.586, 17.973], [6.967, 7.39, 23.05], [9.916, 7.423, 15.004], [3.897, 9.632, 17.414], [3.168, 3.346, 19.313], [1.717, 1.818, 24.865], [3.466, 0.672, 24.44], [8.941, 8.037, 18.797], [8.709, 7.074, 24.877], [10.241, 6.485, 19.102], [9.379, 8.102, 20.99], [8.377, 9.736, 17.398], [3.469, 9.916, 22.858], [6.963, 5.924, 24.446], [8.711, 3.26, 23.344], [1.452, 6.894, 14.349], [5.603, 8.4, 18.008], [5.041, 8.618, 21.179], [1.175, 2.86, 17.801], [6.962, 0.675, 24.444], [8.712, 8.51, 23.341], [4.552, 5.987, 19.961], [1.71, 4.626, 24.818], [8.717, 9.883, 24.809], [4.598, 2.897, 17.349], [10.325, 6.122, 21.11], [1.712, 8.508, 23.341], [3.067, 8.626, 19.002], [8.299, 8.492, 14.584], [8.603, 7.127, 16.937], [5.211, 1.823, 24.872], [5.212, 3.262, 23.344], [5.216, 8.508, 23.343], [1.707, 7.069, 24.871], [6.963, 9.92, 22.861], [10.458, 5.922, 24.447], [5.217, 2.528, 19.226], [6.679, 3.853, 19.39], [1.714, 3.26, 23.342], [3.46, 5.922, 24.449], [7.083, 5.273, 15.911], [8.711, 1.823, 24.871], [6.964, 4.668, 22.862], [1.06, 2.332, 19.728], [3.526, 8.075, 16.221], [0.836, 4.526, 12.545], [1.929, 0.636, 20.317], [7.328, 9.093, 19.602], [0.365, 9.37, 14.636], [1.696, 1.419, 14.169], [9.054, 4.597, 20.624], [2.609, 6.495, 15.58], [4.49, 0.366, 19.193], [10.191, 1.331, 15.857], [2.792, 9.286, 12.17], [7.044, 2.534, 15.769], [1.734, 6.064, 20.494], [0.982, 7.369, 16.688], [6.932, 3.78, 14.636], [1.037, 0.371, 15.382], [0.177, 3.537, 14.338], [6.142, 7.877, 14.88], [7.53, 6.406, 19.496], [9.213, 9.889, 12.471], [5.404, 3.544, 13.773], [4.103, 6.289, 14.572], [4.923, 9.4, 13.813], [6.838, 10.173, 18.088], [2.291, 0.147, 16.705], [4.472, 5.199, 12.322], [5.681, 10.399, 16.676]]}, "structure_after_r2SCAN": {"cell_angstrom": [10.5, 10.5, 30.0], "elements": "Si O O O O Si Si O O O Si O Si O O Si Si O Si Si O O O O O O O Si O O Si O O O O O O O Si O Si Si O O Si O Si O O O O Si O O O O Si O O O Si O O Si O O Si O O Si Si Si O Hf Hf O O O O O O O O Hf O Hf O O O O O Hf O Hf O Hf O O O O O Hf Hf O O Hf Hf O O O O O Hf Hf O O O O Hf Hf O O O O Hf Hf O O O O Hf Hf O O Hf Hf O Hf Hf O O O Hf O O O O O O O Mo O O O O O O Mo Mo Pr Pr O Pr O O O Mo O Pr O", "tags": "00000101101101110010101010110010110000110110010101101101111000011010010022122212111111222121212112212111221211122211112212211211122222211221221111111111111111111111111111", "positions_angstrom": [[2.89, 8.423, 5.699], [7.888, 6.806, 6.047], [8.286, 2.009, 7.025], [9.665, 8.575, 5.551], [4.387, 8.602, 5.123], [7.616, 4.825, 19.319], [6.776, 9.222, 8.58], [4.155, 3.181, 9.843], [9.314, 6.473, 13.157], [8.072, 8.752, 7.716], [8.234, 5.494, 16.576], [0.171, 5.87, 10.207], [1.938, 3.24, 6.766], [7.125, 10.292, 9.723], [5.683, 5.728, 10.59], [9.357, 5.029, 9.723], [1.843, 8.073, 8.24], [3.144, 2.26, 6.286], [6.059, 7.262, 10.731], [1.388, 6.0, 6.241], [6.274, 2.056, 10.432], [4.971, 0.527, 5.534], [9.479, 5.321, 15.57], [1.742, 9.541, 5.342], [8.322, 5.228, 10.974], [8.966, 5.626, 8.235], [7.486, 7.601, 11.537], [8.002, 6.181, 12.262], [0.643, 9.047, 7.699], [0.4, 2.81, 6.462], [10.43, 1.982, 10.021], [2.182, 4.626, 6.003], [2.089, 6.747, 11.837], [6.698, 5.836, 13.226], [7.006, 9.18, 5.288], [5.868, 2.868, 5.978], [1.496, 6.551, 7.772], [10.315, 5.756, 5.943], [1.746, 8.289, 11.298], [6.116, 7.962, 9.329], [8.16, 8.385, 6.122], [6.352, 0.546, 10.992], [7.128, 0.375, 12.34], [10.125, 0.452, 6.071], [8.85, 5.644, 6.612], [1.552, 2.172, 10.416], [0.329, 9.528, 6.161], [2.255, 8.265, 9.758], [4.987, 1.571, 8.037], [9.762, 3.466, 9.71], [0.224, 8.603, 11.416], [9.874, 1.693, 7.043], [9.788, 1.184, 11.227], [4.862, 10.391, 11.191], [2.157, 7.042, 5.263], [2.493, 5.835, 17.526], [4.33, 9.306, 12.279], [2.472, 4.647, 10.677], [4.881, 7.803, 11.77], [5.635, 9.435, 7.453], [4.702, 1.822, 6.445], [6.578, 3.609, 8.339], [3.113, 8.473, 7.316], [1.209, 5.461, 11.35], [8.143, 3.498, 13.576], [1.97, 3.516, 8.351], [2.545, 3.278, 9.803], [10.328, 1.296, 8.528], [8.047, 4.34, 6.148], [5.526, 2.645, 9.145], [7.188, 3.207, 6.87], [5.518, 9.542, 5.84], [3.122, 2.208, 22.914], [10.121, 0.737, 24.307], [1.286, 7.25, 18.47], [6.617, 2.207, 22.918], [4.866, 4.695, 24.684], [4.872, 7.136, 24.734], [4.516, 3.281, 21.045], [4.873, 9.944, 24.68], [-0.122, 9.067, 18.757], [1.92, 4.623, 15.39], [9.64, 1.289, 20.028], [3.049, 4.715, 20.682], [1.249, 3.53, 21.13], [-0.178, 10.005, 20.548], [10.118, 4.735, 22.727], [10.116, 7.459, 22.921], [10.127, 9.986, 22.722], [6.621, 1.329, 18.685], [1.374, 9.942, 24.678], [5.457, 7.509, 19.624], [3.119, 4.736, 22.728], [3.106, 9.844, 20.544], [10.119, 2.21, 22.92], [2.539, 3.792, 17.181], [1.404, 8.792, 21.133], [3.12, 7.456, 22.924], [8.367, 4.695, 24.682], [8.386, 4.603, 17.896], [6.624, 7.455, 22.915], [9.715, 7.405, 14.912], [3.594, 9.669, 17.262], [2.845, 3.396, 19.188], [1.374, 1.883, 24.73], [3.122, 0.737, 24.305], [8.607, 8.088, 18.644], [8.366, 7.139, 24.742], [9.923, 6.542, 18.983], [9.041, 8.159, 20.857], [8.049, 9.749, 17.261], [3.126, 9.981, 22.723], [6.62, 5.989, 24.311], [8.368, 3.325, 23.209], [1.261, 6.98, 14.24], [5.301, 8.432, 17.862], [4.705, 8.669, 21.051], [0.87, 2.869, 17.665], [6.619, 0.739, 24.309], [8.369, 8.575, 23.206], [4.223, 6.054, 19.838], [1.367, 4.691, 24.682], [8.374, 9.948, 24.674], [4.295, 2.928, 17.235], [9.997, 6.185, 20.974], [1.369, 8.572, 23.206], [2.742, 8.677, 18.862], [8.145, 8.478, 14.433], [8.276, 7.126, 16.812], [4.867, 1.888, 24.737], [4.869, 3.327, 23.209], [4.873, 8.573, 23.208], [1.363, 7.134, 24.736], [6.62, 9.985, 22.726], [10.115, 5.987, 24.312], [4.9, 2.548, 19.101], [6.332, 3.912, 19.287], [1.37, 3.325, 23.207], [3.117, 5.987, 24.314], [6.808, 5.239, 15.811], [8.368, 1.888, 24.736], [6.621, 4.733, 22.727], [0.731, 2.374, 19.595], [3.226, 8.085, 16.139], [0.757, 4.51, 12.524], [1.594, 0.684, 20.193], [7.002, 9.13, 19.483], [0.122, 9.42, 14.477], [1.432, 1.51, 14.06], [8.702, 4.667, 20.532], [2.382, 6.5, 15.47], [4.162, 0.414, 19.088], [9.891, 1.353, 15.707], [2.717, 9.256, 12.165], [6.748, 2.493, 15.638], [1.407, 6.104, 20.388], [0.67, 7.394, 16.586], [6.67, 3.753, 14.522], [0.763, 0.425, 15.235], [-0.108, 3.537, 14.248], [6.009, 7.79, 14.797], [7.194, 6.455, 19.354], [9.074, 9.789, 12.339], [5.15, 3.554, 13.636], [3.89, 6.261, 14.515], [4.821, 9.376, 13.795], [6.524, 10.228, 17.978], [1.99, 0.193, 16.583], [4.313, 5.255, 12.219], [5.362, 10.474, 16.589]]}, "notes_on_the_results": {"known_limit": "Where our DFT code holds a lanthanide's 4f shell in the core, it uses pslibrary's PAW files with an added f projector. That projector was set by agreement with VASP, so a repeat in VASP isn't wholly independent. "}, "run_times": ["melt and quench of 2 cells with the learned potential PET-MAD, 64 runs (170 atoms): 4,188 to 8,327 s each on 4 vCPUs (AMD EPYC).", "r²SCAN relaxation in our DFT code, 128 runs (170 atoms): 178 to 1,289 s each on 16 vCPUs (AMD EPYC, Intel Xeon).", "HSE06 single point in our DFT code, 4 runs (170 atoms): 519 to 1,327 s each on 16 vCPUs (AMD EPYC, Intel Xeon)."]}